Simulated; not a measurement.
{"film": "amorphous Ga–Zn oxide (Ga:Zn = 5:1)", "defect": "one H in an oxygen vacancy", "method": "Plane-wave PAW DFT in VASP 6.6.1, with the potentials In_d, Ga_d_GW, Zn, O and H, at 450 eV, in a periodic amorphous cell of about 72 metal atoms, made self-consistent at the one k-point (¼, ¼, ¼). Each run begins with a rough one in PBEsol, which in a charged cell gives a BRMIX warning, as it starts from neutral atoms. Every run is a single point at a structure that r²SCAN relaxed in our DFT code, in a cell that a learned potential had quenched. A defect's structure is a minimum from a search about one site. It needn't be the lowest there, nor its charge the stable one. The cell has one defect for about 100 O, and a uniform background cancels any charge. Its O are matched to the perfect film's by the least movement, which also names any vacant site, and a distance from the defect is from the nearest of that site and its H. r²SCAN and LAK are meta-GGAs, and HSE06 is a screened hybrid. A hyperfine coupling, as ESR or ENDOR sees it, is between the cell's one unpaired electron and a nucleus, with the atoms at rest, scalar relativity and no spin–orbit coupling. It has an isotropic (Fermi contact) part and a dipolar one, and its principal values include both. The core's polarisation is included for O, and left out for the metals. The nuclear g-factors are 5.586 for ¹H, −0.758 for ¹⁷O, 1.231 for ¹¹⁵In, 1.344 for ⁶⁹Ga and 0.350 for ⁶⁷Zn, from PySCF's table. An atom's spin is that within its own sphere, so the atoms' spins add up to less than one, and H's small sphere holds only about 37% of a neutral H atom's. The spread is the share of the atoms over which the spin lies, by the participation ratio of their spins' sizes. The pattern's standard deviation is that in field of all the ESR lines together, resolved splittings included, from the couplings of all the cell's In, Ga and H, taken as those isotopes, over all directions, at a g of 2 and in a much greater field. It isn't one line's width, and where one nucleus gives most of it, ESR may see separate lines. In, Ga and Zn count as bonded to O within 2.65, 2.35 and 2.5 Å, and to H within 2.45, 2.2 and 2.25, and H to O within 1.3.", "film's_making": "The film is modelled by 8 cubic, periodic and stoichiometric cells of 174 atoms, with no surface and no hydrogen of their own. A learned potential cooled each from a melt, at 10 K/ps from 1,900 to 700 K, at no pressure. r²SCAN relaxed the cells to zero pressure, though a cube keeps a shear stress of about 1 GPa, and aged them: it put a vacancy (neutral, and +2) or a proton at each O, or a hydride beside each metal atom, relaxed, undid that and relaxed again, and kept any form that was over 0.04 eV lower with no O–O or metal–metal bond. A wider search can still find lower ones. A sputtered or ALD film isn't made so, and its structure may differ.", "known_errors": "Such a form is almost never the stable one, and many sites have none. Of about 2,100, 99% lay over the mean of the two neighbouring charges in HSE06, and a neutral H atom by 1.7 to 3.2 eV. In eight small radicals in r²SCAN, each element's largest principal values were on average within 3% of those of PySCF with all electrons. In another, whose spin lies in a p orbital of O, r²SCAN's isotropic part there was 50% too large, and HSE06's 4%. At a Zn with spin in its d shell, the core's term that is left out can exceed the isotropic coupling. In six defects' cells in r²SCAN, four k-points moved the largest isotropic coupling by at most 3%, though in three the gap closed, so a larger cell, which wasn't tried, might not hold the electron so. LAK's and HSE06's values are at r²SCAN's structure, and would differ at their own. No second code has repeated a film.", "lab_check": "Against the largest principal values at ten nuclei, of interstitial Zn in ZnSe, H in CaF₂, muonium in MgO and the radicals ZnH, GaO and InO, HSE06's median miss was 5%, with eight within 30%, which passes our bars of 15% and three quarters. r²SCAN's was 5%, and LAK's 6%. But the only Ga and In among them, in GaO and InO, were 46 and 68% too small in HSE06, 30 and 44% in r²SCAN, and 10 and 12% in LAK. We found no measured coupling of a vacancy, or in a film.", "series": "Hyperfine couplings: single H atoms in oxygen vacancies in amorphous Ga–Zn oxide (Ga:Zn = 5:1)", "cell": {"name": "cell 8, site 132, from a later search", "atoms_with_no_defect": "Ga60 Zn12 O102", "side_Å": 12.8, "film's_density_g/cm³": 5.2}, "charge": "0", "hydrogen_is": "H on metal", "metals_about_the_vacant_site_in_the_perfect_film": "Ga3", "atoms_within_4_Å_of_the_defect_or_described_below,_by_their_numbers_in_this_cell,_xyz_in_Å": "the vacant site: -1.99 -1.01 -0.72; H 173: 0.00 0.00 0.00; Ga 50: -0.01 -1.48 -0.81; Ga 39: -3.03 0.01 -1.71; Zn 70: 0.29 -0.34 1.70; Ga 59: -2.48 -2.22 0.99; O 164: -0.62 -2.18 0.87; O 155: 0.36 2.48 0.18; O 166: 0.66 -0.54 -2.41; O 104: -0.71 -2.74 -2.13; O 131: 1.74 -2.16 -0.76; O 119: 2.82 0.40 -0.45; O 130: -2.31 1.68 -1.75; Zn 66: 1.78 2.04 -1.15; O 141: 1.69 0.90 2.26; O 87: -1.39 0.21 2.62; O 144: -4.14 -1.46 1.29; Ga 11: -1.33 2.62 -0.54; O 77: -2.61 -3.82 0.08; O 135: -4.78 0.04 -1.03; Ga 49: -2.04 -3.91 -1.68; O 74: -3.38 -0.54 -3.45; Ga 56: 2.62 -0.82 -1.81; Ga 6: 0.97 2.57 1.93; O 134: -3.55 -3.60 -2.71; Ga 21: -1.93 1.94 2.51; O 138: -2.42 2.71 0.96; O 116: 0.48 -1.73 3.31; Ga 58: 0.28 -1.94 -3.60; Ga 19: -5.46 -0.33 0.66; O 98: 0.79 2.56 -2.77; O 146: -2.49 -2.26 2.91; Ga 10: -4.49 0.62 -4.68; Ga 41: -5.94 1.11 -2.03", "electrons": "one more than O²⁻, OH⁻, H⁻ and H₂ need", "spin's_spread": {"r²SCAN": 0.031, "LAK": 0.032, "HSE06": 0.027}, "atom_with_the_most_spin_in_its_sphere": {"r²SCAN": "Ga 39", "LAK": "Ga 39", "HSE06": "Ga 39"}, "nuclei,_which_are_any_H_and_the_atoms_with_the_most_spin_or_contact_density": [{"nucleus": "¹H of atom 173", "neighbours_(and_how_many_O_each_metal_has)": "Ga at 1.68 Å (4 O), Zn at 1.76 Å (4 O); nearest O at 2.43 and 2.51 Å", "spin_in_s,_p_and_d": {"r²SCAN": "0.013 0.000 0.000", "LAK": "0.013 0.000 0.000", "HSE06": "0.011 0.000 0.000"}, "isotropic_coupling_MHz": {"r²SCAN": 52.3, "LAK": 52.3, "HSE06": 43.7}, "principal_values_MHz": {"r²SCAN": [50.1, 50.6, 56.2], "LAK": [50.1, 50.7, 56.0], "HSE06": [41.3, 41.8, 48.1]}}, {"nucleus": "⁶⁹Ga of atom 39", "neighbours": "O at 1.82, 1.86 and 1.87 Å; nearest metal Ga at 3.13 Å", "from_the_defect_Å": 1.76, "in_the_perfect_film": "O at 1.81, 1.84, 1.85 and 1.86 Å; nearest metal Ga at 3.09 Å", "moved_from_there_Å": 0.09, "spin_in_s,_p_and_d": {"r²SCAN": "0.103 0.121 0.005", "LAK": "0.103 0.116 0.004", "HSE06": "0.104 0.122 0.008"}, "isotropic_coupling_MHz": {"r²SCAN": 1984, "LAK": 1999, "HSE06": 1977}, "principal_values_MHz": {"r²SCAN": [1906, 1908, 2137], "LAK": [1919, 1920, 2158], "HSE06": [1898, 1899, 2133]}}, {"nucleus": "¹⁷O of atom 130", "neighbours_(and_how_many_O_each_metal_has)": "Ga at 1.82 Å (3 O), Ga at 1.82 Å (4 O), Zn at 2.17 Å (4 O)", "from_the_defect_Å": 2.9, "in_the_perfect_film": "Ga at 1.81 Å (4 O), Ga at 1.82 Å (4 O), Zn at 2.09 Å (4 O)", "moved_from_there_Å": 0.11, "spin_in_s,_p_and_d": {"r²SCAN": "0.004 0.057 0.000", "LAK": "0.004 0.061 0.000", "HSE06": "0.004 0.054 0.000"}, "isotropic_coupling_MHz": {"r²SCAN": -37.0, "LAK": -38.9, "HSE06": -35.1}, "principal_values_MHz": {"r²SCAN": [-25.0, -25.6, -60.3], "LAK": [-27.3, -27.5, -62.1], "HSE06": [-23.4, -24.3, -57.6]}}, {"nucleus": "¹⁷O of atom 135", "neighbours_(and_how_many_O_each_metal_has)": "Ga at 1.86 Å (5 O), Ga at 1.87 Å (3 O), Ga at 1.87 Å (4 O)", "from_the_defect_Å": 2.99, "in_the_perfect_film": "Ga at 1.86 Å (4 O), Ga at 1.86 Å (5 O), Ga at 1.87 Å (4 O)", "moved_from_there_Å": 0.02, "spin_in_s,_p_and_d": {"r²SCAN": "0.006 0.035 0.000", "LAK": "0.006 0.039 0.000", "HSE06": "0.006 0.033 0.000"}, "isotropic_coupling_MHz": {"r²SCAN": -51.1, "LAK": -52.2, "HSE06": -50.0}, "principal_values_MHz": {"r²SCAN": [-43.5, -43.8, -66.1], "LAK": [-44.5, -44.9, -67.2], "HSE06": [-42.5, -43.0, -64.4]}}, {"nucleus": "⁶⁹Ga of atom 59", "neighbours": "O at 1.85, 1.85, 1.86 and 1.92 Å; nearest metal Ga at 3.00 Å", "from_the_defect_Å": 2.15, "in_the_perfect_film": "O at 1.89, 1.90, 1.92, 1.98 and 2.01 Å; nearest metal Ga at 2.86 Å", "moved_from_there_Å": 0.28, "spin_in_s,_p_and_d": {"r²SCAN": "0.002 0.010 0.008", "LAK": "0.001 0.007 0.008", "HSE06": "0.002 0.010 0.008"}, "isotropic_coupling_MHz": {"r²SCAN": 44.8, "LAK": 17.7, "HSE06": 31.4}, "principal_values_MHz": {"r²SCAN": [33.3, 37.2, 63.9], "LAK": [6.1, 10.0, 37.0], "HSE06": [20.1, 23.6, 50.6]}}, {"nucleus": "⁶⁹Ga of atom 50", "neighbours": "O at 1.88, 1.92, 1.96 and 1.97 Å; H at 1.68 Å; nearest metal Zn at 2.78 Å", "from_the_defect_Å": 1.68, "in_the_perfect_film": "O at 1.90, 1.92, 1.92, 1.93 and 1.96 Å; nearest metal Ga at 2.76 Å", "moved_from_there_Å": 0.27, "spin_in_s,_p_and_d": {"r²SCAN": "-0.002 0.003 0.006", "LAK": "-0.003 0.001 0.006", "HSE06": "-0.002 0.004 0.006"}, "isotropic_coupling_MHz": {"r²SCAN": -38.8, "LAK": -56.7, "HSE06": -37.6}, "principal_values_MHz": {"r²SCAN": [-28.8, -42.8, -44.8], "LAK": [-46.7, -61.0, -62.4], "HSE06": [-27.0, -42.0, -43.8]}}, {"nucleus": "⁶⁹Ga of atom 10", "neighbours": "O at 1.85, 1.92, 1.92, 1.94 and 2.02 Å; nearest metal Ga at 2.88 Å", "from_the_defect_Å": 4.95, "in_the_perfect_film": "O at 1.85, 1.92, 1.92, 1.94 and 2.01 Å; nearest metal Ga at 2.88 Å", "moved_from_there_Å": 0.01, "spin_in_s,_p_and_d": {"r²SCAN": "0.003 0.002 0.001", "LAK": "0.003 0.002 0.001", "HSE06": "0.003 0.002 0.001"}, "isotropic_coupling_MHz": {"r²SCAN": 67.7, "LAK": 60.2, "HSE06": 55.0}, "principal_values_MHz": {"r²SCAN": [65.7, 65.9, 71.4], "LAK": [58.0, 58.2, 64.2], "HSE06": [53.2, 53.4, 58.6]}}, {"nucleus": "⁶⁹Ga of atom 41", "neighbours": "O at 1.85, 1.85, 1.86 and 1.87 Å; nearest metal Ga at 3.06 Å", "from_the_defect_Å": 4.67, "in_the_perfect_film": "O at 1.85, 1.85, 1.87 and 1.87 Å; nearest metal Ga at 3.08 Å", "moved_from_there_Å": 0.02, "spin_in_s,_p_and_d": {"r²SCAN": "0.003 0.002 0.001", "LAK": "0.003 0.002 0.001", "HSE06": "0.003 0.002 0.001"}, "isotropic_coupling_MHz": {"r²SCAN": 58.3, "LAK": 52.4, "HSE06": 49.3}, "principal_values_MHz": {"r²SCAN": [55.9, 56.4, 62.8], "LAK": [49.8, 50.3, 57.3], "HSE06": [46.9, 47.4, 53.5]}}], "ESR_pattern's_standard_deviation_mT": {"whole": {"r²SCAN": 79.5, "LAK": 80.1, "HSE06": 79.2}, "without_the_nucleus_that_adds_most": {"r²SCAN": 4.6, "LAK": 4.3, "HSE06": 3.8}}, "run_times": ["r²SCAN single point with spin, and hyperfine couplings, in VASP (174 atoms): 1,320 s on 16 vCPUs (Intel Xeon).", "LAK single point with spin, and hyperfine couplings, in VASP (174 atoms): 1,640 s on 16 vCPUs (Intel Xeon).", "HSE06 single point with spin, and hyperfine couplings, in VASP (174 atoms): 4,910 s on 32 vCPUs (AMD EPYC)."]}